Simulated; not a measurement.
{"material": "amorphous SiO₂/largely crystalline HfO₂ with an oxide layer of 75% Pr and 25% Gd", "family": "dipole layers between amorphous silica and largely crystalline hafnia", "design": {"dopant": "Pr", "codopant": "Gd", "share": 25}, "added_cations_1e14_per_cm2": {"Gd": 1.81, "Pr": 5.44}, "method": "Learned potentials made this structure. NEP89 quenched the two films, and PET-MAD relaxed them, and then, with every mass set to 25 u, melted the middle of the stack at 5000 K, held it at 3200 K for 4.5 ps, cooled it to 1400 K in 9 ps and then to 100 K, and relaxed it. r²SCAN in VASP at 420 eV (PAW, Γ point, dipole correction) then relaxed it for up to 12 steps, towards 0.12 eV/Å. Atoms tagged 0 stayed where the potentials put them, and those tagged 2 moved as one body. A threshold shift is the vacuum step of a blank, which is the same stack with a layer of HfO₂, less this stack's. The learned potential is poor for open 4f shells, so it melted Y in place of Gd, and only the DFT relaxation tells the two apart. There Gd is trivalent, with its 4f electrons held in the core, so their levels are left out of the gap. The learned potential is poor for open 4f shells, so it melted La in place of Pr, and only the DFT relaxation tells the two apart. There Pr is trivalent, with its 4f electrons held in the core, so their levels are left out of the gap. Our DFT code has no PAW file of Eu, Gd or Yb with 4f in the core, so VASP calculated these cells. The undoped ones are our DFT code's.", "check_against_measurements": "This method missed its check: for six elements, differences between mean shifts were 0.32 V off, where 0.25 was allowed and predicting no change gives 0.44. That supports a large change's direction, and not its size. The other quantities are unchecked. Measured with Gd alone, in other stacks: about −0.35 V from a cap of unknown dose, though +0.11 V without the gate's silicon overlayer (Caraveo-Frescas et al., Applied Physics Letters, 2012). No measured shift was compared for Pr.", "limits": "There is no silicon channel, gate metal or fixed charge, and the layer was put at the interface by hand. The potentials have no explicit long-range electrostatics. PET-MAD's energies favour large dipoles more than r²SCAN's do, so it probably exaggerates differences between layers. The slab's free faces can set its gap. The melt's height is fixed by an assumed volume for each oxide, which the added thickness mostly repeats.", "note": "This is one small glass. Its step scatters from glass to glass by 0.6 to 1.2 V, depending on the layer, so only the mean of many is a prediction. A state's shares are of its weight inside VASP's PAW spheres, and another division would give other shares.", "caution": "Some of these results are doubtful; see the notes after them.", "zero_of_the_shifts": "The blank only adds HfO₂ to HfO₂, which should shift nothing, yet its vacuum step lies 0.26 ± 0.05 V from that of the stack with no layer, for an unknown cause. So the zero of these shifts is unsure by about that much, and those from the blank were mostly more negative than the measured ones.", "threshold_shift_of_all_cells_V": {"mean": -0.551, "standard_error": 0.065, "cells": 128, "mean_from_the_stack_with_no_layer": -0.287}, "r2SCAN": {"vacuum_step_hafnia_less_silica_eV": -0.23, "slab_gap_eV": 4.147, "highest_filled_state_shares": {"O": 0.94, "Si": 0.0, "Hf": 0.06, "Pr": 0.0, "Gd": 0.0}, "lowest_empty_state_shares": {"O": 0.4, "Si": 0.13, "Hf": 0.11, "Pr": 0.29, "Gd": 0.07}, "threshold_shift_V": -1.159, "largest_force_left_eV_per_angstrom": 0.214, "dopants": {"Gd": {"effective_coordination_number": 5.77, "oxygen_bond_angstrom": 2.312, "share_of_its_oxygens_on_Si": 0.17, "share_of_its_oxygens_on_Hf": 0.67}, "Pr": {"effective_coordination_number": 4.87, "oxygen_bond_angstrom": 2.379, "share_of_its_oxygens_on_Si": 0.26, "share_of_its_oxygens_on_Hf": 0.61}}, "Si_O_Si_bridges": 45, "oxygens_on_one_Si": 6, "O_O_bonds": 0}, "structure_from_the_learned_potentials": {"cell_angstrom": [10.5, 10.5, 29.0], "elements": "O O O Si O O Si Si O O O O O O Si O O Si Si O O O Si O O Si Si Si Si O O O Si Si O O O O O O O O O Si O Si O O O O O O Si Si Si O Si O Si O Si O O Si O Si Si O O O O O O O Hf O O O Hf O O O Hf O O O O Hf Hf Hf O Hf Hf Hf O Hf Hf O Hf O Hf Hf O O O Hf Hf O O O O O Hf O O O Hf O O O Hf Hf O Hf O Hf Hf O O O O O O O O O Hf O O O O O O O O Pr O Gd O O Pr O Gd O Pr O O O O O Pr Pr O Pr", "tags": "00101011101100111000011000001111010101111000110011001100011111110000110021212221121112122211212111211121221221111212221222212111111222112222121211111111111111111111", "positions_angstrom": [[1.993, 1.491, 8.647], [4.124, 2.274, 7.25], [1.272, 10.006, 11.586], [9.264, 4.665, 5.725], [8.543, 8.892, 9.851], [5.684, 2.677, 5.218], [4.658, 10.021, 9.308], [3.916, 4.097, 10.958], [8.154, 0.866, 10.068], [8.797, 4.752, 7.28], [9.555, 6.819, 14.787], [0.96, 5.956, 9.789], [2.145, 7.383, 7.71], [10.11, 0.345, 8.402], [6.564, 5.382, 10.254], [1.863, 6.879, 14.868], [3.484, 3.554, 9.513], [0.971, 0.713, 7.639], [4.201, 2.12, 5.644], [4.209, 0.537, 5.282], [8.827, 8.846, 5.735], [4.529, 2.856, 11.869], [8.7, 10.27, 8.99], [0.707, 1.694, 6.356], [6.186, 9.282, 5.714], [2.077, 8.446, 6.477], [9.853, 7.606, 6.045], [4.667, 9.713, 6.103], [4.962, 1.24, 11.671], [2.403, 7.477, 11.346], [7.731, 4.926, 11.34], [6.553, 4.472, 8.926], [0.854, 7.152, 8.674], [8.991, 3.827, 11.096], [7.365, 2.613, 7.349], [5.105, 5.214, 10.956], [4.688, 10.034, 7.691], [7.042, 8.177, 12.013], [0.592, 6.312, 12.672], [0.808, 8.498, 9.595], [4.164, 0.363, 12.722], [10.065, 7.369, 7.671], [2.804, 2.816, 5.071], [7.881, 3.848, 8.267], [4.823, 0.975, 10.072], [8.132, 1.039, 11.668], [1.689, 9.894, 7.082], [1.978, 3.761, 7.348], [10.452, 4.166, 11.595], [6.907, 6.844, 9.746], [3.549, 8.567, 5.802], [7.71, 10.076, 7.738], [1.974, 8.891, 10.637], [1.533, 6.068, 11.352], [2.926, 2.761, 8.217], [8.186, 3.61, 5.052], [1.425, 3.113, 5.962], [5.891, 9.17, 9.852], [0.477, 7.189, 14.09], [9.181, 0.03, 12.42], [7.121, 8.303, 10.431], [8.584, 2.542, 12.035], [6.562, 0.96, 12.197], [0.256, 10.206, 12.838], [9.304, 6.249, 5.309], [7.235, 2.443, 5.727], [7.643, 9.903, 6.128], [7.726, 0.898, 5.436], [8.863, 3.481, 9.51], [2.6, 4.803, 11.678], [0.268, 4.088, 5.392], [0.856, 7.983, 5.493], [8.315, 4.853, 23.895], [9.614, 8.434, 20.235], [1.771, 3.1, 23.519], [0.802, 0.893, 13.791], [8.313, 1.354, 23.891], [0.3, 10.102, 22.134], [9.686, 8.351, 22.42], [4.325, 1.349, 20.299], [7.046, 8.144, 19.822], [0.298, 3.103, 22.132], [8.622, 6.636, 19.694], [9.483, 1.324, 20.339], [9.146, 4.776, 20.307], [3.023, 10.108, 21.936], [4.183, 8.535, 20.213], [1.772, 10.101, 23.521], [1.772, 6.6, 23.515], [7.023, 6.601, 23.523], [3.867, 2.677, 17.907], [3.181, 2.975, 19.799], [4.438, 8.353, 22.418], [3.091, 10.274, 19.84], [3.066, 8.353, 23.887], [8.119, 9.971, 19.719], [2.23, 3.408, 16.701], [0.561, 6.474, 19.321], [7.019, 3.101, 23.52], [5.109, 6.908, 17.536], [8.119, 2.979, 19.835], [3.677, 6.871, 15.84], [0.623, 1.352, 23.947], [1.352, 1.57, 16.981], [3.066, 4.851, 23.886], [9.686, 1.351, 22.42], [0.185, 1.297, 18.654], [5.875, 8.355, 23.948], [5.548, 3.1, 22.13], [7.675, 4.484, 14.687], [9.458, 10.216, 18.207], [4.964, 5.892, 14.694], [5.447, 8.521, 18.6], [3.024, 6.603, 21.932], [7.389, 5.605, 18.395], [5.55, 6.603, 22.133], [4.433, 1.351, 22.42], [0.625, 4.854, 23.945], [9.264, 2.795, 18.141], [8.274, 10.102, 21.937], [7.021, 10.102, 23.52], [9.684, 4.852, 22.42], [8.316, 8.351, 23.893], [5.551, 4.843, 18.206], [0.625, 8.349, 23.946], [2.396, 5.912, 18.918], [0.446, 8.265, 18.332], [6.969, 8.466, 14.822], [4.222, 10.156, 18.138], [2.354, 7.545, 17.745], [7.087, 1.154, 19.563], [8.272, 6.602, 21.937], [0.3, 6.601, 22.126], [5.874, 4.851, 23.945], [3.027, 3.09, 14.883], [1.774, 1.582, 19.903], [4.437, 4.851, 22.416], [5.872, 1.351, 23.946], [3.019, 3.097, 21.933], [3.065, 1.353, 23.896], [6.224, 3.499, 19.478], [8.27, 3.105, 21.936], [0.471, 9.012, 16.417], [5.552, 10.102, 22.127], [3.966, 8.825, 15.329], [8.915, 4.751, 16.544], [3.313, 5.179, 17.091], [5.71, 1.387, 17.818], [5.745, 1.132, 15.524], [9.155, 7.35, 17.749], [2.103, 10.23, 15.693], [6.196, 3.619, 16.82], [5.508, 9.938, 14.243], [0.544, 4.011, 15.665], [1.068, 3.323, 13.57], [1.36, 9.904, 18.975], [3.992, 4.957, 19.89], [6.872, 9.737, 17.816], [0.344, 8.815, 13.696], [1.688, 4.01, 18.715], [8.63, 9.03, 16.195], [7.209, 6.533, 13.679], [3.257, 9.45, 9.862], [5.525, 3.391, 14.7]]}, "structure_after_r2SCAN": {"cell_angstrom": [10.5, 10.5, 29.0], "elements": "O O O Si O O Si Si O O O O O O Si O O Si Si O O O Si O O Si Si Si Si O O O Si Si O O O O O O O O O Si O Si O O O O O O Si Si Si O Si O Si O Si O O Si O Si Si O O O O O O O Hf O O O Hf O O O Hf O O O O Hf Hf Hf O Hf Hf Hf O Hf Hf O Hf O Hf Hf O O O Hf Hf O O O O O Hf O O O Hf O O O Hf Hf O Hf O Hf Hf O O O O O O O O O Hf O O O O O O O O Pr O Gd O O Pr O Gd O Pr O O O O O Pr Pr O Pr", "tags": "00101011101100111000011000001111010101111000110011001100011111110000110021212221121112122211212111211121221221111212221222212111111222112222121211111111111111111111", "positions_angstrom": [[1.993, 1.491, 8.647], [4.124, 2.274, 7.25], [1.209, 10.06, 11.543], [9.264, 4.665, 5.725], [8.517, 8.955, 9.9], [5.684, 2.677, 5.218], [4.604, 10.09, 9.291], [3.93, 4.167, 10.911], [8.137, 0.946, 10.001], [8.797, 4.752, 7.28], [9.56, 6.741, 14.713], [0.99, 5.957, 9.774], [2.145, 7.383, 7.71], [10.11, 0.345, 8.402], [6.566, 5.489, 10.18], [1.908, 6.955, 14.611], [3.484, 3.608, 9.476], [0.971, 0.713, 7.639], [4.201, 2.12, 5.644], [4.209, 0.537, 5.282], [8.827, 8.846, 5.735], [4.549, 2.92, 11.8], [8.693, 10.3, 8.994], [0.707, 1.694, 6.356], [6.186, 9.282, 5.714], [2.077, 8.446, 6.477], [9.853, 7.606, 6.045], [4.667, 9.713, 6.103], [4.873, 1.287, 11.563], [2.416, 7.539, 11.351], [7.779, 5.103, 11.243], [6.571, 4.564, 8.863], [0.854, 7.152, 8.674], [8.928, 3.866, 11.102], [7.365, 2.613, 7.349], [5.118, 5.273, 10.886], [4.688, 10.034, 7.691], [6.891, 8.323, 12.017], [0.512, 6.309, 12.534], [0.795, 8.498, 9.587], [4.033, 0.399, 12.551], [10.065, 7.369, 7.671], [2.804, 2.816, 5.071], [7.881, 3.848, 8.267], [4.726, 1.087, 9.953], [8.036, 1.122, 11.599], [1.689, 9.894, 7.082], [1.978, 3.761, 7.348], [10.406, 3.99, 11.623], [6.82, 6.978, 9.71], [3.549, 8.567, 5.802], [7.71, 10.076, 7.738], [1.946, 8.94, 10.634], [1.569, 6.123, 11.328], [2.926, 2.761, 8.217], [8.186, 3.61, 5.052], [1.425, 3.113, 5.962], [5.874, 9.325, 9.855], [0.438, 7.186, 13.958], [9.144, 0.208, 12.372], [7.057, 8.412, 10.439], [8.229, 2.669, 11.966], [6.456, 0.924, 12.052], [0.191, 10.22, 12.808], [9.304, 6.249, 5.309], [7.235, 2.443, 5.727], [7.643, 9.903, 6.128], [7.726, 0.898, 5.436], [8.847, 3.504, 9.51], [2.618, 4.853, 11.631], [0.268, 4.088, 5.392], [0.856, 7.983, 5.493], [8.42, 4.936, 23.523], [9.72, 8.524, 19.886], [1.876, 3.183, 23.147], [0.791, 0.816, 13.823], [8.418, 1.436, 23.519], [0.404, 10.184, 21.762], [9.791, 8.433, 22.049], [4.422, 1.418, 19.929], [7.133, 8.218, 19.48], [0.402, 3.185, 21.76], [8.679, 6.71, 19.361], [9.614, 1.431, 19.986], [9.26, 4.862, 19.943], [3.127, 10.191, 21.564], [4.287, 8.624, 19.839], [1.876, 10.184, 23.15], [1.877, 6.682, 23.143], [7.127, 6.683, 23.151], [3.94, 2.76, 17.602], [3.247, 3.061, 19.471], [4.542, 8.436, 22.046], [3.203, 10.371, 19.486], [3.171, 8.436, 23.516], [8.222, 10.045, 19.379], [2.336, 3.555, 16.432], [0.749, 6.597, 19.045], [7.123, 3.183, 23.148], [5.214, 6.971, 17.239], [8.236, 3.061, 19.497], [3.747, 6.89, 15.527], [0.728, 1.435, 23.576], [1.452, 1.74, 16.696], [3.171, 4.933, 23.514], [9.79, 1.434, 22.048], [0.281, 1.393, 18.312], [5.979, 8.438, 23.576], [5.652, 3.183, 21.758], [7.737, 4.454, 14.39], [9.598, 10.292, 17.888], [5.042, 5.918, 14.393], [5.559, 8.606, 18.238], [3.129, 6.685, 21.56], [7.475, 5.671, 18.079], [5.655, 6.686, 21.761], [4.538, 1.433, 22.048], [0.73, 4.937, 23.573], [9.346, 2.855, 17.784], [8.378, 10.184, 21.565], [7.126, 10.184, 23.148], [9.788, 4.934, 22.048], [8.421, 8.434, 23.521], [5.637, 4.909, 17.883], [0.73, 8.431, 23.574], [2.574, 6.063, 18.674], [0.54, 8.329, 18.04], [7.011, 8.434, 14.747], [4.301, 10.241, 17.759], [2.509, 7.664, 17.452], [7.228, 1.232, 19.294], [8.377, 6.684, 21.565], [0.405, 6.683, 21.754], [5.978, 4.934, 23.573], [3.164, 3.219, 14.655], [1.877, 1.62, 19.565], [4.542, 4.934, 22.044], [5.976, 1.433, 23.574], [3.124, 3.18, 21.561], [3.169, 1.436, 23.524], [6.35, 3.533, 19.098], [8.374, 3.188, 21.564], [0.568, 8.932, 16.101], [5.657, 10.185, 21.755], [4.067, 8.821, 15.095], [8.992, 4.788, 16.229], [3.428, 5.286, 16.845], [5.858, 1.518, 17.518], [5.866, 1.138, 15.184], [9.262, 7.414, 17.487], [2.384, 10.179, 15.958], [6.246, 3.68, 16.505], [5.6, 9.871, 13.922], [0.629, 4.086, 15.416], [1.152, 3.135, 13.433], [1.576, 10.035, 18.381], [4.152, 5.003, 19.6], [7.008, 9.834, 17.53], [0.034, 8.747, 13.474], [1.82, 4.156, 18.46], [8.76, 9.068, 15.937], [7.219, 6.548, 13.576], [3.217, 9.492, 9.834], [5.622, 3.352, 14.382]]}, "notes_on_the_results": {"known_limit": "Where our DFT code holds a lanthanide's 4f shell in the core, it uses pslibrary's PAW files with an added f projector. That projector was set by agreement with VASP, so a repeat in VASP isn't wholly independent. "}, "run_times": ["melt and quench of 2 cells with the learned potential PET-MAD, 64 runs (164 atoms): 1,934 to 5,823 s each on 4 vCPUs (AMD EPYC, Intel Xeon).", "r²SCAN relaxation in VASP, 128 runs (164 atoms): 898 to 4,539 s each on 16 vCPUs (AMD EPYC, Intel Xeon).", "HSE06 single point in VASP, 4 runs (164 atoms): 1,324 to 2,390 s each on 16 vCPUs (AMD EPYC, Intel Xeon)."]}